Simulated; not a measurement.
{"formula": "Ba5Ta4O15", "space_group": "P-3m1", "property": "point defect", "of": {"defect": "W on Ta's site", "site": ["Ta", "2c", 0, 0, 0.3137]}, "method": {"name": "HSE06 supercell at one k-point, with the atoms held where r²SCAN left them after a search in PBEsol, and corrected for its size", "program": "VASP 6.6.1, with our DFT code for the band gap and the permittivities, and pydefect 0.10.1 for the correction", "known_error": "Twenty donors' levels were 0.13 eV from measured ones on average, but the eight deeper than 0.1 eV were 0.3 off and the worst 1.2."}, "notes": ["Only the nearest neighbours are listed, so longer bonds may be left out.", "In such a compound of Ta, HSE06's gap may be too wide as well as too narrow, and the levels' depths err with it.", "The remaining notes are on the crystal's structure and ground state.", "In a wide-gap oxide of Ti, V, Nb, Ta, Mo or W, the gap in r²SCAN is typically 0 to 15% below the measured edge of absorption, by our tests.", "With spin–orbit coupling a gap in r²SCAN is usually too narrow, so it needn't be nearer the real one than the gap without."], "caution": "Some of these results are doubtful; see the notes after them.", "structure": {"cell": {"a": 5.8, "c": 11.85}, "sites": [["Ba", "1a", 0, 0, 0], ["Ba", "2d", "1/3", "2/3", 0.2114], ["Ba", "2d", "1/3", "2/3", 0.5681], ["Ta", "2c", 0, 0, 0.3137], ["Ta", "2d", "1/3", "2/3", 0.8962], ["O", "3e", 0.5, 0, 0], ["O", "6i", 0.1633, 0.8367, 0.3859], ["O", "6i", 0.1689, 0.8311, 0.8093]], "relaxed_in": "r²SCAN", "starting_structure": "a measured one from the Crystallography Open Database"}, "values": {"host_band_gap_eV": 4.53, "stable_charges": [1, 0], "further_charges_may_be_stable": true, "transition_levels": [{"charges": "+1/0", "above_valence_band_eV": null, "below_conduction_band_eV": null}]}, "ground_state": {"method": "r²SCAN", "program": "our DFT code", "energy_above_hull_meV_per_atom": 0, "magnetic_order": "none"}, "notes_on_the_results": {"notes": ["Charges from +1 to −1 were calculated, in a supercell of 72 atoms whose images lie 10.0 Å apart. There, at one mean-value k-point, away from Γ, VASP relaxed ten defect structures with PBEsol, and then, with r²SCAN, the best at each charge that the defect held. A relaxation stops, often at its first step in the second functional, once it is predicted to gain under 4 meV more in the first or 8 meV in the second, and that gain is counted. One that runs out of steps may have up to 50 meV left. The size correction (after Kumagai and Oba) uses a static permittivity of 19 to 49 by axis. Of two sites it is on the one that is lowest at a charge of +1, by 0.75 eV in PBEsol. Its other charges were started only there, and on another site its levels may differ.", "VASP then ran HSE06 on three of the defect's structures and on the perfect cell, with the atoms held. Those are the states that were stable in r²SCAN or might become so, and the hybrid hasn't tested any other charge. The valence-band top is the perfect cell's highest level, moved by r²SCAN's step from its k-point to the true top, and the gap of 4.5 eV is HSE06's by our DFT code. These values leave out spin–orbit coupling, which narrows the ground state's gap by 0.11 eV.", "As the Fermi level rises through the gap, the defect's charge goes from +1 to 0. (+1/0) isn't settled: at a charge of 0, the study in r²SCAN, with self-interaction taken out, traps its electron, and the hybrid binds it less than that study does, and by under 0.6 eV if at all, on a structure from that study. It isn't known whether the defect can turn negative.", "Counting from the valence-band top, the study from r²SCAN's energies, in the same gap, has (+1/0) at 3.67 eV. That study's energy at a charge of 0 isn't plain r²SCAN's, whose self-interaction tends to spread a carrier. The trapped electron's energy is taken from its orbital, as calculated in the same structure without that carrier.", "At a charge of +1, it has 6 O at 1.79 to 2.16 Å, where Ta had 6 O at 1.85 to 2.24 Å.", "With self-interaction taken out, the study in r²SCAN traps an electron 0.86 eV from the conduction-band bottom, at a charge of 0. Methods can differ by half an eV or more on such a carrier, even on one structure.", "Where W has a partly filled d or f shell, its levels are less sure, since its structures and spins are r²SCAN's, and a hybrid too can misplace such a shell. At a charge of −1 the extra electrons spread widely from each of the search's usual starting structures that settled in PBEsol, whose conduction band lies too low. So four distorted starting structures were relaxed again at a k-point where that band lies 0.18 eV higher. None gave a settled structure with those electrons localised in the gap. A DX centre isn't ruled out.", "These further numbers aren't settled. A state at a charge of 0 isn't counted, since a carrier is bound less than in r²SCAN with its self-interaction taken out. If it is counted, then by HSE06's own states, at +1 and 0, (+1/0) lies 0.50 eV below the conduction-band bottom.", "No starting structure put a second electron into the first one's distortion, so a state with two may lie lower than any here, which would deepen its level or add one."]}, "run_times": {"this_property": ["Our DFT code, HSE06 single point with band energies (24 atoms, 36 k-points, bands at 1 k-point): 71 s on 16 vCPUs (AMD EPYC).", "Our DFT code, r²SCAN single point with band energies (24 atoms, 75 k-points, bands at 4 k-points): 15 s on 4 vCPUs (AMD EPYC).", "Our DFT code, r²SCAN DFPT Γ-point phonons, permittivity and Born charges with their ground state (24 atoms, 36 k-points, further k-points of its own for the field's response): 56 s on 16 vCPUs (AMD EPYC).", "pydefect, finite-size charge corrections, 16 runs: 2 to 3 s each on 4 vCPUs (AMD EPYC), summing to 39 s.", "Its runs, timed or not, include those on the perfect crystal, and the semilocal search for the defect's structures."]}}